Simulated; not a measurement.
{"fragment": "CH2CNCH2", "formula": "C3H4N", "face": "Cu(111)", "about": "Part of a network of reactions for the thermal atomic layer deposition of Cu on itself. The slab was cut from the crystal at rev-vdW-DF2's lattice (a = 3.608 Å), and is 6.2 Å thick, with its lowest 50% of atoms held. In rev-vdW-DF2's tests of this slab with Cl, CO and an adatom, a finer k-mesh than the energies' moved an energy of adsorption by up to 0.02 eV (1.4%), a wider cell (where the site was the same) by 0.03 eV (2.2%), and more held layers by 0.04 eV (3.0%), where the percentages are of those energies' mean size.", "method": "Plane-wave PAW DFT. rev-vdW-DF2 made the structures and vibrations, from starts that learned potentials proposed, and r²SCAN+rVV10, optB88-vdW and RPBE are single points on those structures. optB88-vdW is close kin to rev-vdW-DF2, so their agreement shows little, and RPBE has no dispersion, so it binds large fragments too weakly. A star marks what is adsorbed. Each fragment is alone in its cell on a clean face, where a film that grows is crowded and rough. Energies are electronic, with no zero-point energy unless they say so. The slab is Cu64, with its lowest 32 atoms held, in a cell of 0.90 nm² by 22.5 Å, with a dipole correction. Its k-mesh is 2×2 shifted for structures and 4×4 shifted for energies, which are extrapolated from a Gaussian smearing of 0.2 eV. Each energy had a search for lower electronic states. rev-vdW-DF2's also tested for a magnet, and the other methods have spin only where it found one. Free molecules and solids were relaxed in rev-vdW-DF2 too, in cells and meshes of their own, and each method has one cutoff for them and the slab. Atoms count as bonded within 1.22 times the sum of their covalent radii plus 0.1 Å, and hollows of different stacking aren't told apart. Wavenumbers are with the slab held still, so by the reduced mass the stretch of a bond to one of its atoms is too low, by up to about half where that atom is much the lighter.", "search": "The learned potential PET-MAD relaxed 112 starts, which were made by docking it at random sites. It then tried 64 changes to the lowest. Another learned potential relaxed 144 more starts. DFT relaxed 5 of the proposed structures.", "known_errors": ["Against 9 binding energies of H, O and small molecules on Ru, Rh and Ir, derived from measurements, the mean absolute error was 0.33 eV (29% of the mean size) in rev-vdW-DF2, 0.49 (43%) in r²SCAN+rVV10, 0.33 (29%) in optB88-vdW and 0.29 (25%) in RPBE. In rev-vdW-DF2, all of them were too strong. RPBE's error is mostly that of NH₃ and two alkanes, which it binds too weakly or not at all. In rev-vdW-DF2, 7 differences between them of over 0.2 eV (0.61 on average) were 25% off, and 100% had the right sign. So rev-vdW-DF2 missed our pass mark (0.2 eV and 25%, with differences under 50% off and 85% right in sign). Trends between faces are barely tested. No measured case had a halogen, a precursor or a large ligand, or was on Mo or a compound.", "A random 75 early fragments were searched again, about three times as hard and from another seed. In rev-vdW-DF2 that found a state over 0.1 eV lower (3% of a mean formation energy) in 6 of them, by at most 0.8 eV. The larger ones among them had had about 50 to 65 starts on PET-MAD, where later ones have 112."], "formation_energy_eV": {"reaction": "3 CH4(g) + NH3(g) → CH2CNCH2* + 5.5 H2(g)", "rev-vdW-DF2": 4.81, "r²SCAN+rVV10": 5.1, "optB88-vdW": 4.73, "RPBE": 6.15, "range": "1.42 eV, 27% of their mean size (0.37 eV without RPBE)", "signs": "agree"}, "in_rev-vdW-DF2": {"bonded": "C to 1 Cu; C to 2 Cu; N to 1 Cu", "bonds_to_the_slab_Å": {"C1–Cu(s)": [2.29], "C4–Cu(s)": [1.99, 2.18], "N5–Cu(s)": [1.98]}, "own_bonds_Å": {"C1–H2": 1.1, "C1–H3": 1.09, "C1–C4": 1.38, "C4–N5": 1.41, "N5–C6": 1.28, "C6–H7": 1.1, "C6–H8": 1.09}, "bader_charge_e": -0.41, "bader_charges_e": {"C1": -0.12, "H2": 0.04, "H3": 0.04, "C4": 0.09, "N5": -1.2, "C6": 0.62, "H7": 0.05, "H8": 0.06}, "work_function_eV": {"clean": 5.02, "with_it": 4.11}, "d_band_centre_of_the_bonded_atoms_when_clean_eV": -2.44, "largest_move_of_a_slab_atom_Å": 0.15, "wavenumbers_cm-1": "77 120 141 202 217 257 308 432 568 713 733 831 871 927 1061 1169 1322 1421 1461 1570 2987 2989 3093 3113", "poses_and_their_eV_above_it_on_the_structures_mesh": [["C to 1 Cu; C to 2 Cu; N to 1 Cu", 0.0], ["C to 1 Cu (×2)", 0.5]], "structure_Å": "C1 0.00 0.00 2.31; H2 -0.76 -0.38 3.00; H3 0.95 -0.53 2.28; C4 -0.16 1.22 1.68; N5 -1.34 1.94 1.93; C6 -1.68 2.41 3.08; H7 -1.02 2.27 3.95; H8 -2.61 2.97 3.17; Cu(s) -0.56 -0.23 0.10; Cu(s) 0.76 2.02 0.12; Cu(s) -1.97 2.10 0.05"}, "run_times": ["a search for a fragment's poses with the learned potential PET-MAD (72 atoms): 501 s on 16 vCPUs (AMD EPYC).", "relaxations with a learned potential, and not DFT (72 atoms): 32 s on one shared H100.", "rev-vdW-DF2 relaxation of a slab, 6 runs (64 to 72 atoms): 33 to 215 s each on 16 vCPUs (AMD EPYC, Intel Xeon).", "rev-vdW-DF2 single point on a slab, with a search for lower electronic states, 3 runs (64 to 72 atoms): 61 to 411 s each on 16 vCPUs (AMD EPYC, Intel Xeon).", "r²SCAN+rVV10 single point on a slab, with a search for lower electronic states, 2 runs (64 to 72 atoms): 156 to 209 s each on 16 vCPUs (AMD EPYC, Intel Xeon).", "optB88-vdW single point on a slab, with a search for lower electronic states, 2 runs (64 to 72 atoms): 51 to 100 s each on 16 vCPUs (AMD EPYC, Intel Xeon).", "RPBE single point on a slab, with a search for lower electronic states, 2 runs (64 to 72 atoms): 42 to 103 s each on 16 vCPUs (AMD EPYC, Intel Xeon).", "rev-vdW-DF2 force constants of an adsorbate by finite differences in the DFT code, 2 runs (72 atoms): 426 to 927 s each on 16 vCPUs (Intel Xeon)."]}